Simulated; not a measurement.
{"formula": "YPSe3S", "space_group": "P-1", "property": "point defect", "of": {"defect": "S vacancy"}, "method": {"name": "HSE06 supercell at one k-point, with the atoms held where r²SCAN+rVV10 left them after a search in PBEsol, and corrected for its size", "program": "VASP 6.6.1, with our DFT code for the band gap and the permittivities, and pydefect 0.10.1 for the correction", "known_error": "Seven anion vacancies' levels were 0.5 eV from measured ones on average."}, "notes": ["Charges from +2 to 0 were calculated, in a supercell of 48 atoms whose images lie 11.0 Å apart. There, at one mean-value k-point, away from Γ, VASP relaxed six defect structures with PBEsol, and then, with r²SCAN+rVV10, the best at each charge that the defect held. A relaxation stops, often at its first step in the second functional, once it is predicted to gain under 4 meV more in the first or 8 meV in the second, and that gain is counted. One that runs out of steps may have up to 50 meV left. The size correction (after Kumagai and Oba) uses a static permittivity of 5.5 to 10.8 by axis.", "The remaining notes are on the crystal's structure and ground state.", "The gap in r²SCAN+rVV10 is typically 20 to 30% too narrow, by our tests."], "caution": "Some of these results are doubtful; see the notes after them.", "values": {"host_band_gap_eV": 2.15, "stable_charges": [1, 0], "further_charges_may_be_stable": true, "transition_levels": [{"charges": "+1/0", "above_valence_band_eV": 0.73, "below_conduction_band_eV": 1.42}]}, "structure": {"cell": {"a": 6.664, "b": 6.819, "c": 7.162, "alpha": 84.92, "beta": 88.39, "gamma": 80.21}, "sites": [["Y", "2i", 0.2122, 0.1963, 0.0662], ["P", "2i", 0.3076, 0.7704, 0.7986], ["Se", "2i", 0.0753, 0.0421, 0.7341], ["Se", "2i", 0.1225, 0.533, 0.7679], ["Se", "2i", 0.4276, 0.2614, 0.3846], ["S", "2i", 0.3949, 0.7772, 0.0727]], "relaxed_in": "r²SCAN+rVV10", "starting_structure": "a calculated one from the Open Quantum Materials Database"}, "ground_state": {"method": "r²SCAN+rVV10", "program": "our DFT code", "energy_above_hull_meV_per_atom": 15, "magnetic_order": "none"}, "notes_on_the_results": {"notes": ["VASP then ran HSE06 on three of the defect's structures and on the perfect cell, with the atoms held. Those are the states that were stable in r²SCAN or might become so, and the hybrid hasn't tested any other charge. The valence-band top is the perfect cell's highest level, moved by r²SCAN's step from its k-point to the true top, and the gap of 2.1 eV is HSE06's by our DFT code.", "As the Fermi level rises through the gap, the defect's charge goes from +1 to 0. (+1/0) lies 0.73 eV above the valence-band top and 1.42 eV below the conduction-band bottom. No negative state was found to be stable in the gap.", "Counting from the valence-band top, the study from r²SCAN+rVV10's energies, in the same gap, has (+1/0) at 0.78 eV.", "At a charge of +1, with one unpaired electron and 88% of the atoms' spin on one P and three Se, one Se atom nearby moves 3.6 Å, into the empty site, and then has 1 P at 2.23 Å and 2 Y at 2.95 to 3.02 Å. At a charge of 0, one Se atom nearby moves 1.3 Å towards the site, and then has 1 P at 2.25 Å and 2 Y at 2.77 to 2.85 Å.", "No run was made at a negative charge, since the search stops where PBEsol shows no level of the defect's own for more electrons, so such a state isn't ruled out.", "At a charge of +1 it has in effect become Se on S's site beside a vacancy of Se. No barrier to that change was calculated, so a plain vacancy may persist, with other levels. Only the nearest neighbours are listed, so longer bonds may be left out.", "The remaining notes are on the crystal's structure and ground state.", "Another structure of this formula, one from OQMD in space group P-1 too but with its atoms arranged differently, lies 13 meV per atom below the crystal."]}, "run_times": {"this_property": ["Our DFT code, r²SCAN single point (12 atoms, 36 k-points): 11 s on 4 vCPUs (AMD EPYC).", "Our DFT code, r²SCAN single point (12 atoms, 140 k-points): 12 s on 16 vCPUs (AMD EPYC).", "Our DFT code, r²SCAN single point with band energies, 2 runs (12 atoms, 36 k-points): 9 s (bands at 66 k-points) and 17 s (bands at 126 k-points) on 16 vCPUs (AMD EPYC).", "Our DFT code, r²SCAN single point with band energies, 3 runs (12 atoms): from 16 s (60 k-points, bands at 4 k-points) to 18 s (36 k-points, bands at 15 k-points) on 4 vCPUs (AMD EPYC), summing to 51 s.", "Our DFT code, HSE06 single point with band energies (12 atoms, 36 k-points, bands at 5 k-points): 3.5 min on 16 vCPUs (AMD EPYC).", "Our DFT code, r²SCAN DFPT Γ-point phonons, permittivity and Born charges with their ground state (12 atoms, 48 k-points, further k-points of its own for the field's response): 71 s on 16 vCPUs (Intel Xeon).", "pydefect, finite-size charge corrections, 8 runs: 2 to 3 s each on 4 vCPUs, summing to 18 s.", "Its runs, timed or not, include those on the perfect crystal, and the semilocal search for the defect's structures."]}}